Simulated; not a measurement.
{"formula": "GdV6Sn6", "space_group": "P6/mmm", "property": "phonon spectrum", "method": {"name": "harmonic phonons by finite displacements in r²SCAN", "program": "The DFT code for the forces and phonopy 4.13 for the interpolation, with our own scripts for the force constants and sums", "known_error": "In our tests on crystals that r²SCAN makes magnetic metals, the highest optical frequency at Γ, without any longitudinal shift, was typically 4% from the measured one and at worst 19% (12 crystals), but it gave a stable ferromagnet (hcp Co) a large imaginary mode in two programs."}, "notes": ["The force constants are from frozen waves at 6 distinct wavevectors, on a superlattice that is at least 11 Å across.", "Its magnetic state has less symmetry than its space group, as has any distortion that comes with it, which can split modes, and where it makes two kinds of one named point, the softer is listed.", "The electrons are smeared by 0.15 eV, which weakens any anomaly that comes from the Fermi surface.", "The sums over the modes are given whether or not the crystal survives to each temperature, and leave out anharmonicity, thermal expansion, the electrons' part and the spins' part.", "The forces are those of its calculated ferrimagnetic order at 0 K.", "The k-points can move a metal's low modes far: in our tests a denser mesh raised one by half in one metal, and made a large imaginary one real in another.", "An instability that the Fermi surface causes between the calculated wavevectors could be missed, as could a weak one to a uniform strain.", "The Debye temperature is that of a Debye spectrum with the same mean frequency, and can lie far from the usual one, which rests on the sound waves.", "The dispersion's lines are in the reciprocal axes of the conventional cell, and run from Γ up to the wave that doubles the primitive cell. A point with * is interpolated, which is least sure for the lowest branches, and can make a real mode imaginary. The moments make some equivalent directions unlike. Each line is only one of those, and its indices don't say which.", "The values leave out spin–orbit coupling.", "The remaining notes are on the crystal's structure and ground state.", "r²SCAN can give a metal moments that are too large, or that the real one lacks, and can choose the wrong order.", "r²SCAN's large moments on V made several metals' volumes over 5% too large in our tests."], "caution": "The crystal's structure or ground state is in some doubt; see the notes after the results.", "values": {"has_imaginary_modes": false, "highest_frequency_cm-1": 289, "optical_frequencies_at_gamma_cm-1": [73, 74, 75, 90, 92, 97, 101, 115, 119, 121, 138, 139, 142, 143, 144, 147, 154, 172, 174, 177, 178, 178, 182, 208, 215, 217, 218, 233, 240, 240, 242, 248, 251, 271, 273, 289], "frequencies_at_zone_boundary_cm-1": {"A": [50, 51, 51, 53, 70, 90, 93, 97, 100, 101, 107, 119, 124, 125, 131, 133, 134, 138, 142, 143, 163, 174, 176, 178, 180, 211, 212, 214, 218, 221, 226, 239, 242, 251, 252, 256, 261, 269, 274], "M": [58, 74, 82, 95, 97, 102, 106, 107, 111, 112, 126, 128, 129, 131, 134, 135, 139, 139, 142, 147, 158, 177, 183, 192, 197, 206, 210, 211, 212, 216, 219, 219, 241, 243, 247, 262, 265, 267, 274], "L": [68, 78, 83, 90, 96, 98, 103, 106, 106, 109, 118, 121, 121, 126, 127, 135, 141, 145, 150, 159, 164, 178, 179, 184, 189, 191, 193, 208, 208, 212, 213, 226, 226, 251, 252, 254, 254, 269, 271]}, "dispersion_cm-1": {"(ζ, 0, 0)": {"ζ = 0": [0, 0, 0, 73, 74, 75, 90, 92, 97, 101, 115, 119, 121, 138, 139, 142, 143, 144, 147, 154, 172, 174, 177, 178, 178, 182, 208, 215, 217, 219, 233, 240, 240, 242, 248, 251, 271, 273, 289], "ζ = 1/4*": [47, 50, 73, 79, 79, 89, 97, 98, 104, 108, 119, 119, 121, 121, 127, 140, 145, 147, 149, 157, 160, 177, 179, 182, 187, 192, 203, 208, 214, 216, 231, 232, 235, 237, 249, 252, 267, 269, 287], "ζ = 1/2": [58, 74, 83, 97, 99, 100, 101, 107, 108, 108, 126, 127, 127, 129, 129, 132, 139, 140, 140, 147, 162, 177, 180, 187, 188, 193, 203, 204, 207, 212, 226, 226, 228, 245, 251, 252, 255, 266, 285]}, "(ζ, ζ, 0)": {"ζ = 0": [0, 0, 0, 73, 74, 75, 90, 92, 97, 101, 115, 119, 121, 138, 139, 142, 143, 144, 147, 154, 172, 174, 177, 178, 178, 182, 208, 215, 217, 219, 233, 240, 240, 242, 248, 251, 271, 273, 289], "ζ = 1/3*": [59, 76, 84, 90, 99, 102, 110, 115, 116, 116, 119, 122, 123, 126, 137, 139, 140, 142, 144, 146, 148, 178, 183, 198, 200, 204, 206, 207, 209, 212, 214, 220, 226, 247, 248, 254, 260, 264, 281], "ζ = 1/2": [58, 74, 83, 97, 99, 100, 101, 107, 108, 108, 126, 127, 127, 129, 129, 132, 139, 140, 140, 147, 162, 177, 180, 187, 188, 193, 203, 204, 207, 212, 226, 226, 228, 245, 251, 252, 255, 266, 285]}, "(0, 0, ζ)": {"ζ = 0": [0, 0, 0, 73, 74, 75, 90, 92, 97, 101, 115, 119, 121, 138, 139, 142, 143, 144, 147, 154, 172, 174, 177, 178, 178, 182, 208, 215, 217, 219, 233, 240, 240, 242, 248, 251, 271, 273, 289], "ζ = 1/4*": [27, 28, 47, 68, 68, 81, 90, 93, 97, 101, 119, 120, 122, 124, 136, 141, 142, 143, 143, 152, 158, 174, 176, 178, 179, 201, 209, 214, 216, 219, 237, 239, 239, 241, 251, 256, 266, 268, 284], "ζ = 1/2": [50, 51, 51, 53, 70, 90, 93, 97, 100, 101, 107, 119, 124, 125, 131, 133, 134, 138, 142, 143, 163, 174, 176, 178, 180, 211, 212, 214, 218, 221, 226, 239, 242, 251, 252, 256, 261, 269, 274]}}, "density_of_states": {"bin_width_cm-1": 20, "percent_of_modes": [0, 0, 2, 6, 9, 13, 13, 10, 6, 8, 13, 6, 9, 6, 1]}, "mean_frequency_cm-1": 164, "mean_frequency_by_element_cm-1": {"Gd": 106, "V": 209, "Sn": 129}, "debye_temperature_of_the_mean_frequency_K": 315, "widest_gap_cm-1": 0, "zero_point_energy_meV_per_atom": 30.5, "vibrational_free_energy_meV_per_atom": {"50 K": 30, "100 K": 26, "200 K": 8, "298 K": -22, "600 K": -156, "1000 K": -394}, "vibrational_entropy_J_per_K_mol_atoms": {"50 K": 3.0, "100 K": 11.0, "200 K": 24.4, "298 K": 33.5, "600 K": 50.4, "1000 K": 63.1}, "isochoric_heat_capacity_J_per_K_mol_atoms": {"50 K": 7.0, "100 K": 16.0, "200 K": 22.0, "298 K": 23.5, "600 K": 24.6, "1000 K": 24.8}, "isochoric_specific_heat_at_298_K_J_per_g_K": 0.26, "mean_on_site_force_constant_N_per_m": {"Gd": 117, "V": 137, "Sn": 130}, "rms_displacement_along_one_axis_at_298_K_Å": {"Gd": 0.078, "V": 0.07, "Sn": 0.074}, "rms_displacement_along_one_axis_at_0_K_Å": {"Gd": 0.034, "V": 0.042, "Sn": 0.035}, "rms_displacement_by_axis_at_298_K_Å": {"Gd": {"c": 0.088, "perpendicular to c": 0.073}, "V": {"c": 0.062, "perpendicular to c": 0.073}, "Sn": {"c": 0.068, "perpendicular to c": 0.077}}}, "structure": {"cell": {"a": 5.578, "c": 9.249}, "sites": [["Gd", "1a", 0, 0, 0], ["V", "6i", 0.5, 0, 0.2479], ["Sn", "2c", "1/3", "2/3", 0], ["Sn", "2d", "1/3", "2/3", 0.5], ["Sn", "2e", 0, 0, 0.3356]], "relaxed_in": "r²SCAN", "starting_structure": "a calculated one from the Open Quantum Materials Database"}, "ground_state": {"method": "r²SCAN", "program": "dft", "energy_above_hull_meV_per_atom": 0, "magnetic_order": "ferrimagnetic"}, "notes_on_the_results": {"notes": ["The zone's boundary is listed only where a wave doubles the cell. The softest mode there has 78% of its kinetic energy on Sn and 22% on V, and moves the atoms mostly perpendicular to c. Sn moves furthest.", "The spectrum has no gap wider than 6 cm⁻¹.", "The remaining notes are on the crystal's structure and ground state.", "In its magnetic order, a distortion strains the crystal by up to 0.6%, which is averaged out in the structure that is given."]}, "run_times": {"this_property": ["r²SCAN single point, 60 runs (spin-polarised): from 63 s (13 atoms, 384 k-points) to 14 min (26 atoms, 192 k-points) on 16 vCPUs, summing to 6.5 h.", "phonopy, phonon spectrum and thermal properties from given force constants (13 atoms): 1 s on 4 vCPUs (AMD EPYC).", "phonopy, phonon density of states from given force constants (13 atoms): 1 s on 4 vCPUs (AMD EPYC).", "phonopy, phonon dispersion from given force constants (13 atoms): 2 s on 4 vCPUs (AMD EPYC).", "Together these used 103 vCPU-hours."]}}